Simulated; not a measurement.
{"formula": "LaY2Cu2", "space_group": "P4/mbm", "property": "orbital make-up of the electronic states", "method": {"name": "r²SCAN, with Löwdin's projections of the states", "program": "our DFT code", "known_error": "In our tests on 61 crystals, our DFT code and VASP agreed within 0.05 eV on a centre and 1 point on a share nine times in ten, but another choice of orbitals often changes a share by 10 to 60% of itself, and typically moves a centre by 0.1 eV, or by 0.3 for an early metal's d and 0.7 for a metal's p."}, "notes": ["Our DFT code projects the states on free atoms' orbitals, made orthogonal by Löwdin's method, and our own script averages over energy, so counts and shares are approximate.", "A shell's centre is the mean energy of the middle 80% of its filled states, over all its element's atoms, and its marks are the means around their 10% and 90% points. Its count includes its share of the bonds, so a formally empty shell has one too.", "Energies are from the Fermi level, and states are counted down to −12 eV, or −17 for La 5d and Y 4d. A shell may have gaps between its marks, so its centre is a mean and needn't be a level. Weight in a distant band can pull a mark far out, and the centre too.", "Densities of states are of both spins, and are converged to about 5%, except beside narrow peaks and in dips. Those at the Fermi level are averaged over about 0.1 eV, so beside a steep edge they take in its tail.", "The rest of the states lies in shells that aren't named, such as most elements' outer s, or in no orbital, as between the atoms. Most metals' empty p shells aren't projected on, so their neighbours' counts and shares take in part of that weight.", "The d shells of La and Y are wide enough to take in part of the neighbours' states, so their weight in the filled states and at the Fermi level can be too high.", "The f shell of La is empty in the free atom, so its count is mixed in from other states, and its weight in the filled states and at the Fermi level depends much on the projection."], "caution": "The crystal's structure or ground state is in some doubt; see the notes after the results.", "values": {"filled_shells": {"La 5d": {"electrons_per_atom": 2.7, "centre_eV": -1.25, "lower_mark_eV": -3.5, "upper_mark_eV": -0.1}, "La 4f": {"electrons_per_atom": 0.1, "centre_eV": -0.89, "lower_mark_eV": -3.2, "upper_mark_eV": -0.1}, "Y 4d": {"electrons_per_atom": 2.0, "centre_eV": -1.6, "lower_mark_eV": -3.9, "upper_mark_eV": -0.1}, "Cu 3d": {"electrons_per_atom": 9.7, "centre_eV": -3.21, "lower_mark_eV": -3.6, "upper_mark_eV": -2.7}}, "states_at_the_fermi_level_per_eV_per_atom": 1.2, "mean_states_per_eV_per_atom_in_ranges_from_the_fermi_level": {"−1.5 to 0 eV": 0.74, "−0.3 to 0 eV": 1.19, "0 to 0.3 eV": 1.01, "0 to 1.5 eV": 1.21}, "shares_at_the_fermi_level_percent": {"Y 4d": 45, "La 5d": 31, "Cu 3d": 4, "La 4f": 3, "the rest": 17}, "states_at_the_fermi_level_per_eV_per_atom_of_its_element": {"La 5d": 1.84, "La 4f": 0.18, "Y 4d": 1.36, "Cu 3d": 0.12}}, "structure": {"cell": {"a": 7.888, "c": 3.921}, "sites": [["La", "2a", 0, 0, 0], ["Y", "4h", 0.1614, 0.6614, 0.5], ["Cu", "4g", 0.3831, 0.8831, 0]], "relaxed_in": "r²SCAN", "starting_structure": "a calculated one from the Alexandria database"}, "ground_state": {"method": "r²SCAN", "program": "our DFT code", "energy_above_hull_meV_per_atom": 97, "magnetic_order": "none"}, "notes_on_the_results": {"notes": ["Within 1.5 eV of the Fermi level the density of states, per eV and atom and averaged over about 0.1 eV, is highest (1.59) at +0.95 eV. Within 1.5 eV of the Fermi level it is lowest (0.38) at −1.25 eV.", "The remaining notes are on the crystal's structure and ground state.", "Started from a learned potential's guess instead, DFT relaxes the crystal into another form, with space group P4/mbm and 24.50 Å³ per atom, which is 30 meV per atom lower, and which the energy above the hull doesn't count."]}, "run_times": {"this_property": ["Our DFT code, r²SCAN single point with density of states (10 atoms, 225 k-points, 1,377-point k-mesh for the density of states): 18 s on 16 vCPUs (AMD EPYC)."]}}